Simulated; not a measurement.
{"formula": "RbFe2SnBr8", "space_group": "P1", "property": "Mössbauer parameters", "of": {"nucleus": "119Sn"}, "method": {"name": "r²SCAN+rVV10", "program": "dft", "known_error": "In our tests its isomer shifts missed 27 measured ones by 0.12 mm/s on average, and its splittings were typically a quarter off, and too large for tin(II)."}, "notes": ["The parameters are for atoms at rest. Velocities are for the γ ray of 23.87 keV. They are calculated without the U, on the structure and in the magnetic order that r²SCAN+U+rVV10 gave. The splitting has the sign of eQVzz, for the excited level's tabulated quadrupole moment Q of −132 mb (Stone, IAEA, INDC(NDS)-0833, 2021).", "The hyperfine field rests on the calculated magnetic order, leaves out its orbital and dipolar parts, and isn't given as a value. At Sb in Pd₂MnSb it was 15% too large (Phys. Rev. C 13, OSTI 7362589).", "The isomer shift is against CaSnO₃ or SnO₂, from the density at the nucleus by a straight line that is fitted to the measured shifts of 27 sites. How well it ranks similar crystals hasn't been tested.", "Spin–orbit coupling is left out, which can move the gradients at and beside Sn. In our tests it moved some heavy elements' by next to nothing, and Bi's in Bi₂Se₃ by over half.", "The gradients are those of the magnetic state, whose order, uneven filling of the orbitals or slight distortion can give a site a gradient or an asymmetry that the structure's symmetry forbids.", "The remaining notes are on the crystal's structure and ground state.", "In our tests on five chlorides and bromides, the gap in r²SCAN with a U was up to 1.5 eV too narrow.", "r²SCAN+U+rVV10 can choose the wrong magnetic order, or give one to a crystal that really has none.", "With a U, an order of the d orbitals can distort a crystal far more than it really does."], "caution": "The crystal's structure or ground state is in some doubt; see the notes after the results.", "values": {"sites": {"Sn": {"isomer_shift_mm_per_s": 3.93, "quadrupole_splitting_mm_per_s": 0.7, "Vzz_1e21_V_per_m2": -8.02, "asymmetry": 0.58, "Vzz_axis": "at 43° to its shortest bond (to Br)", "contact_hyperfine_field_T": null}}}, "structure": {"cell": {"a": 6.228, "b": 6.507, "c": 11.133, "alpha": 87.2, "beta": 86.32, "gamma": 63.47}, "sites": [["Rb", "1a", 0, 0, 0], ["Fe", "1a", 0.2313, 0.3539, 0.2563], ["Fe", "1a", 0.6454, 0.5878, 0.7432], ["Sn", "1a", 0.8907, 0.057, 0.4724], ["Br", "1a", 0.1578, 0.753, 0.2838], ["Br", "1a", 0.2698, 0.9015, 0.7165], ["Br", "1a", 0.3933, 0.2251, 0.0588], ["Br", "1a", 0.4635, 0.0669, 0.4127], ["Br", "1a", 0.5992, 0.2491, 0.7283], ["Br", "1a", 0.7646, 0.6022, 0.9373], ["Br", "1a", 0.8177, 0.3804, 0.2831], ["Br", "1a", 0.9361, 0.5739, 0.5919]], "relaxed_in": "r²SCAN+U+rVV10 (U = 2.5 eV on Fe)", "starting_structure": "a calculated one from the Alexandria database"}, "ground_state": {"method": "r²SCAN+U+rVV10", "program": "dft", "energy_above_hull_meV_per_atom": 104, "magnetic_order": "antiferromagnetic"}, "notes_on_the_results": {"notes": ["At Sn the calculation gives a contact hyperfine field of size 8.9 T.", "By Löwdin's projections, Sn's valence shell holds 1.93 s and 1.46 p electrons, of which the p orbital along the axis of Vzz holds 0.54 electrons, and the two across it 0.46 each on average. These counts move charge from anions to cations, so they compare only between sites with like neighbours, and to about 0.03 electron. In our tests an imbalance of under 0.2 electron followed the gradient poorly. In a few test crystals an s electron was worth about +3.6 mm/s of shift, and a p electron −0.4.", "The remaining notes are on the crystal's structure and ground state.", "The crystal's relaxation began in space group P-3 with 12 atoms in the primitive cell, and didn't keep that symmetry.", "The electrons with a U may settle in several states, and this is the lowest that a search found in this cell."]}, "run_times": {"this_property": ["r²SCAN+rVV10 single point, 3 runs (24 atoms, spin-polarised): from 91 s (12 k-points) to 5.3 min (54 k-points) on 16 vCPUs, summing to 11 min.", "r²SCAN+rVV10 single point with electric field gradients (24 atoms, 54 k-points, spin-polarised): 5.2 min on 16 vCPUs (Intel Xeon).", "Together these used 4.4 vCPU-hours."]}}